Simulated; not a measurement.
{"formula": "MgHfTi", "space_group": "P4/nmm", "property": "magnetic ground state among collinear orders", "method": {"name": "r²SCAN", "program": "dft", "known_error": "On metals with no moment on V to Ni or in an f shell in our tests, it told rightly whether a magnet has a net moment or is an antiferromagnet in 4 of 7, gave moments to 7 of 18 that have no magnetic order, and made weak magnets' moments several times too large. Its competing phases and elements may have used any of our builds. Put on one zero, their energies agreed within 0.13 meV per atom in nine of ten, but about one magnetic run in fifty ended in another state."}, "notes": ["The moments are spins alone, and a site's is that within a sphere whose radius is about 0.4 of its atom's shortest bond.", "The values with spin–orbit coupling rest on a further run, with no atom moved and the spins started along c. All the others leave it out."], "caution": "Some of these results are doubtful; see the notes after them.", "structure": {"origin_choice": 2, "cell": {"a": 3.012, "c": 13.689}, "sites": [["Mg", "2c", 0.25, 0.25, 0.0904], ["Hf", "2c", 0.25, 0.25, 0.7257], ["Ti", "2c", 0.25, 0.25, 0.4242]], "relaxed_in": "r²SCAN", "starting_structure": "a calculated one from the Alexandria database"}, "values": {"magnetic_order": "antiferromagnetic", "kind_of_order_is_decided_in_this_method": false, "net_moment_μB_per_formula_unit": 0.0, "site_moments_μB": {"Hf": [0.03, -0.03], "Ti": [0.32, -0.32]}, "with_spin_orbit": {"sizes_of_spin_moments_μB": {"Ti": 0.32}}, "without_it_on_the_same_k_points": {"sizes_of_spin_moments_μB": {"Ti": 0.32}}, "list_of_orders": [{"order": "parallel spins", "energy_meV_per_magnetic_atom": 0}, {"order": "the ground state's order (spins opposed in all of the Ti–Ti pairs at 11.80 Å)", "energy_meV_per_magnetic_atom": 0.3}, {"order": "no moments", "energy_meV_per_magnetic_atom": 10.6}]}, "ground_state": {"method": "r²SCAN", "program": "dft", "energy_above_hull_meV_per_atom": 55}, "notes_on_the_results": {"notes": ["By their coarse meshes of k-points, the list's energies can be several meV off.", "The crystal's relaxation began in space group Cmme with 6 atoms in the primitive cell, and ended within 0.03 Å of the higher symmetry of space group P4/nmm.", "The magnetic order is undecided, since the lowest states are too close to rank with confidence. One of them has a net moment of 0.5 μB per formula unit, and the values are for another. Spins are parallel out to 11.66 Å, and opposed in all of the Ti–Ti pairs at 11.81 Å and in none at 12.05 Å. The spins form (001) layers 2.1 to 11.6 Å apart, two up and two down. DFT often gives a metal weak moments that the real one lacks, so this one's may not be real.", "This is the lowest state found from seven collinear starts. The list's distances and energies, per Ti, are from rougher runs with fewer k-points, on the structure relaxed from parallel spins. With the two compared states relaxed and with the full k-points, this state lies 0.4 meV per Ti below parallel spins."]}}